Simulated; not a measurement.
{"material": "Nb₄N₅ on AlN(000-1)", "family": "contacts to nitride semiconductors", "design": {"semiconductor": "AlN", "face": "(000-1)", "contact": "Nb4N5"}, "name": "Nb₄N₅ on AlN(000-1)", "semiconductor": "AlN", "semiconductor_face": "(000-1)", "contact": "Nb4N5", "contact_structure": "relaxed from COD 1539323", "contact_space_group": "I4/m", "spin": "none, so any magnetic order is left out", "terminating_element": null, "segregated_element": null, "method": "Periodic cells of alternating semiconductor and contact, each with two interfaces and its own orientation of the contact, which takes the strain. The learned potential PET-MAD chose each cell's endings and arrangement. Our DFT code then relaxed all but the semiconductor's middle in r²SCAN (PAW, 480 eV). A barrier joins r²SCAN's Fermi level to the bulk's HSE06 band edges through the electrostatic potential in that middle, with spin–orbit coupling in the valence edge. It is the named face's, and the interface energy is the mean of that face's and the opposite one's. The interface energy is against the bulk semiconductor and the strained contact, whose strain energy is the learned potential's, at the chemical potentials given, which are in the middle of any range that is left free, and against the pure element for any added atoms. That with no reservoir has each cell at the potentials that favour it least, of those that the two crystals allow. A relaxation has settled once its forces are under 0.12 eV/Å and the next step promises under 0.03 eV, or once they are under 0.35 eV/Å and two steps have gained under 0.03 eV.", "check_against_measurements": {"summary": "This method failed its comparison with measurements on such contacts. Against published electron barriers of 13 contacts on GaN and AlN, it was 1.16 eV off (root mean square), though studies of n-type and p-type layers differ by more than that among themselves. Within one study, the difference between two contacts was 1.00 eV off, which is worse than the 0.42 eV of predicting none. AlGaN₂, BN, most compounds and interface energies are unchecked. That comparison came before the search was made to favour stoichiometric faces, and a rerun of most of its cases was still worse than predicting none. The calculated gaps of GaN and AlN are 3.15 and 5.61 eV, against a measured 3.43 (Liu et al., MRS Proceedings) and 6.02 (Physical Review B 82, 075208, 2010). So these values are this method's, and aren't known to be a real contact's.", "properties": {}}, "notes": ["with one cell, the barrier is that of the arrangement found, and another search could give a different one", "on this polar face the barrier is rough, as the potential's slope in the semiconductor's middle is followed in a straight line to the face", "every interface is clean and at 0 K; the search lets the outer 3 to 4 Å of each crystal mix, which for a reactive metal can take up most or all of the contact, as that may be only 11 Å thick", "the search is short and can miss the lowest arrangement, and the barriers have no image lowering or band bending", "the k-mesh is shifted to leave out the zone's centre, so states at a band's very edge aren't sampled; a negative barrier means that the Fermi level lies in the band, and its size is rough", "VASP supplied the band edges' small steps from the k-mesh to the true extrema, and the spin–orbit shift", "the search could add or remove outer atoms, so the element that meets the contact needn't be the one that usually ends this face"], "electron_barrier_eV": 0.59, "hole_barrier_eV": 5.02, "hse06_band_gap_eV": 5.61, "interface_energy_J_per_m2": 1.23, "interface_energy_with_no_reservoir_J_per_m2": 1.49, "values_are": "means over the cells", "cells_without_a_result": 0, "barrier_standard_error_eV": 0.27, "barrier_standard_error_is": "from the 0.27 eV by which such a contact's cells usually scatter", "chemical_potentials_against_the_elements_eV": {"Al": -2.15, "N": -1.11, "Nb": -1.39}, "cells": [{"contact_face": "(211)", "contact_strains_percent": [2.1, 0.9], "area_angstrom2": 41.8, "formula": "Al45N70Nb21", "electron_barrier_eV": 0.59, "hole_barrier_eV": 5.02, "interface_energy_J_per_m2": 1.23, "rough_electron_barrier_at_the_opposite_face_eV": 3.12, "k_mesh": [6, 4, 1], "largest_force_eV_per_angstrom": 0.112, "relaxation_settled": true, "thickest_mixed_layer_angstrom": 0.0, "contact_atoms": 51, "contact_atoms_over_3.6_angstrom_from_the_semiconductors": 28, "structure_from_the_learned_potential": {"lattice_angstrom": [[4.659, 2.69, 0.0], [-6.212, 5.38, 0.0], [3.101, -1.955, 35.025]], "species": ["N", "N", "N", "N", "N", "Nb", "Nb", "Nb", "Nb", "Nb", "N", "N", "N", "N", "N", "Al", "Al", "Al", "Al", "Al", "N", "N", "N", "N", "N", "Al", "Al", "Al", "Al", "Al", "N", "N", "N", "N", "N", "Al", "Al", "Al", "Al", "Al", "N", "N", "N", "N", "N", "Al", "Al", "Al", "Al", "Al", "N", "N", "N", "N", "N", "Al", "Al", "Al", "Al", "Al", "N", "N", "N", "N", "N", "Al", "Al", "Al", "Al", "Al", "N", "N", "N", "N", "N", "Al", "Al", "Al", "Al", "Al", "N", "N", "N", "N", "N", "Al", "Al", "Al", "Al", "Al", "N", "N", "N", "N", "N", "Al", "Al", "Al", "Al", "Al", "N", "N", "N", "N", "N", "Nb", "Nb", "Nb", "Nb", "N", "N", "N", "N", "N", "Nb", "Nb", "Nb", "Nb", "N", "N", "N", "N", "N", "Nb", "Nb", "Nb", "Nb", "N", "N", "N", "N", "N", "Nb", "Nb", "Nb", "Nb"], "cartesian_positions_angstrom": [[-1.591, 4.446, -14.483], [3.166, 1.81, -14.518], [-0.015, 1.739, -14.535], [1.515, 4.564, -14.516], [-4.588, 4.442, -14.462], [1.508, 0.907, -13.316], [3.141, 3.552, -13.299], [-1.587, 6.347, -13.291], [-3.127, 3.582, -13.061], [0.071, 3.531, -13.247], [-1.536, 2.683, -12.159], [-0.013, 5.396, -12.152], [-3.1, 5.374, -12.154], [1.55, 2.696, -12.137], [-1.562, 8.047, -12.122], [-3.109, 5.389, -10.232], [-0.011, 5.378, -10.23], [-1.544, 2.682, -10.236], [1.559, 2.688, -10.234], [4.66, 2.691, -10.234], [-3.105, 3.585, -9.673], [0.001, 3.586, -9.666], [1.553, 0.897, -9.659], [3.107, 3.586, -9.658], [-1.556, 6.276, -9.659], [-3.105, 3.587, -7.758], [0.0, 3.586, -7.755], [-1.554, 6.276, -7.752], [1.552, 0.897, -7.752], [3.106, 3.587, -7.752], [-1.554, 2.69, -7.176], [0.001, 5.38, -7.177], [4.658, 2.689, -7.173], [-3.106, 5.378, -7.175], [1.552, 2.69, -7.174], [-3.106, 5.379, -5.268], [-1.553, 2.69, -5.268], [0.001, 5.379, -5.269], [0.001, -0.0, -5.267], [1.553, 2.69, -5.267], [1.553, 0.896, -4.684], [-3.106, 3.586, -4.684], [-1.553, 6.275, -4.685], [3.106, 3.586, -4.684], [-0.0, 3.586, -4.684], [1.553, 0.897, -2.781], [-3.106, 3.586, -2.781], [-1.553, 6.276, -2.781], [3.106, 3.586, -2.781], [0.0, 3.586, -2.781], [-3.106, 5.38, -2.193], [-1.553, 2.69, -2.193], [0.0, 5.38, -2.193], [0.0, 0.0, -2.193], [1.553, 2.69, -2.193], [-3.106, 5.38, -0.294], [-1.553, 2.69, -0.294], [0.0, 5.38, -0.294], [0.0, 0.0, -0.294], [1.553, 2.69, -0.294], [1.553, 0.897, 0.294], [-3.106, 3.586, 0.294], [-1.553, 6.276, 0.294], [3.106, 3.586, 0.294], [0.0, 3.586, 0.294], [1.553, 0.897, 2.193], [-3.106, 3.586, 2.193], [-1.553, 6.276, 2.193], [3.106, 3.586, 2.193], [0.0, 3.586, 2.193], [-3.106, 5.38, 2.781], [-1.553, 2.69, 2.781], [0.0, 5.38, 2.781], [0.0, 0.0, 2.781], [1.553, 2.69, 2.781], [-3.106, 5.378, 4.662], [-1.552, 2.69, 4.663], [0.003, 5.379, 4.658], [-0.001, 0.0, 4.663], [1.554, 2.692, 4.658], [1.551, 0.901, 5.288], [-3.106, 3.584, 5.295], [-1.55, 6.272, 5.286], [3.103, 3.586, 5.297], [0.002, 3.587, 5.29], [-1.548, 6.265, 7.15], [1.546, 0.908, 7.154], [0.004, 3.588, 7.157], [-3.102, 3.58, 7.165], [3.099, 3.592, 7.168], [-3.118, 5.385, 7.786], [-1.555, 8.055, 7.785], [0.004, 5.374, 7.824], [-1.538, 2.699, 7.813], [1.548, 2.695, 7.835], [-3.116, 5.383, 9.627], [4.643, 2.668, 9.624], [0.008, 5.317, 9.693], [1.506, 2.729, 9.711], [-1.502, 2.729, 9.686], [-4.661, 4.471, 10.38], [-1.6, 4.526, 10.357], [-0.001, 1.726, 10.358], [3.091, 1.788, 10.386], [1.618, 4.525, 10.377], [-4.745, 6.244, 12.024], [-1.489, 6.275, 12.034], [-3.153, 3.54, 12.05], [3.132, 3.608, 12.037], [4.732, 2.607, 13.233], [-3.175, 5.338, 13.101], [-1.514, 2.692, 13.099], [1.533, 2.701, 13.041], [-0.003, 5.341, 13.107], [-1.567, 4.49, 14.255], [1.491, 4.463, 14.297], [0.094, 1.723, 14.335], [-3.098, 7.098, 14.294], [3.135, 3.577, 15.521], [-3.036, 3.51, 15.586], [-4.652, 6.223, 15.598], [-0.085, 3.56, 15.557], [-1.628, 6.169, 15.656], [-1.54, 8.054, 16.799], [-3.284, 5.32, 16.792], [0.109, 5.273, 16.825], [-1.591, 2.543, 16.922], [-1.533, 4.403, 17.98], [-3.061, 7.048, 18.076], [1.523, 4.379, 18.029], [-4.728, 4.318, 18.052], [0.011, 1.674, 18.092], [-0.008, 3.491, 19.263], [2.963, 3.518, 19.2], [-4.607, 6.093, 19.24], [-1.555, 6.071, 19.384]]}, "structure_relaxed_in_r2scan": {"lattice_angstrom": [[4.659, 2.69, 0.0], [-6.212, 5.38, 0.0], [3.093, -1.936, 35.114]], "species": ["N", "N", "N", "N", "N", "Nb", "Nb", "Nb", "Nb", "Nb", "N", "N", "N", "N", "N", "Al", "Al", "Al", "Al", "Al", "N", "N", "N", "N", "N", "Al", "Al", "Al", "Al", "Al", "N", "N", "N", "N", "N", "Al", "Al", "Al", "Al", "Al", "N", "N", "N", "N", "N", "Al", "Al", "Al", "Al", "Al", "N", "N", "N", "N", "N", "Al", "Al", "Al", "Al", "Al", "N", "N", "N", "N", "N", "Al", "Al", "Al", "Al", "Al", "N", "N", "N", "N", "N", "Al", "Al", "Al", "Al", "Al", "N", "N", "N", "N", "N", "Al", "Al", "Al", "Al", "Al", "N", "N", "N", "N", "N", "Al", "Al", "Al", "Al", "Al", "N", "N", "N", "N", "N", "Nb", "Nb", "Nb", "Nb", "N", "N", "N", "N", "N", "Nb", "Nb", "Nb", "Nb", "N", "N", "N", "N", "N", "Nb", "Nb", "Nb", "Nb", "N", "N", "N", "N", "N", "Nb", "Nb", "Nb", "Nb"], "cartesian_positions_angstrom": [[-1.605, 4.446, -14.515], [3.13, 1.767, -14.503], [-0.008, 1.58, -14.64], [1.516, 4.594, -14.51], [-4.594, 4.452, -14.458], [1.432, 0.946, -13.301], [3.198, 3.588, -13.334], [-1.624, 6.318, -13.374], [-3.154, 3.504, -13.022], [0.041, 3.462, -13.364], [-1.553, 2.684, -12.141], [-0.013, 5.389, -12.147], [-3.09, 5.355, -12.176], [1.569, 2.669, -12.156], [-1.576, 8.05, -12.124], [-3.109, 5.388, -10.283], [-0.014, 5.376, -10.257], [-1.544, 2.685, -10.252], [1.563, 2.692, -10.286], [4.658, 2.688, -10.259], [-3.109, 3.588, -9.673], [0.006, 3.585, -9.666], [1.556, 0.898, -9.666], [3.108, 3.588, -9.656], [-1.558, 6.273, -9.66], [-3.106, 3.59, -7.777], [0.004, 3.586, -7.774], [-1.555, 6.275, -7.771], [1.555, 0.898, -7.776], [3.106, 3.586, -7.77], [-1.553, 2.692, -7.17], [0.002, 5.38, -7.17], [4.661, 2.69, -7.167], [-3.107, 5.379, -7.165], [1.554, 2.689, -7.164], [-3.106, 5.38, -5.276], [-1.553, 2.691, -5.278], [0.001, 5.38, -5.278], [0.001, 0.0, -5.277], [1.553, 2.69, -5.276], [1.553, 0.897, -4.67], [-3.106, 3.586, -4.671], [-1.552, 6.276, -4.671], [3.107, 3.587, -4.671], [0.0, 3.587, -4.671], [1.553, 0.897, -2.781], [-3.106, 3.586, -2.781], [-1.553, 6.276, -2.781], [3.106, 3.586, -2.781], [0.0, 3.586, -2.781], [-3.106, 5.38, -2.193], [-1.553, 2.69, -2.193], [0.0, 5.38, -2.193], [0.0, 0.0, -2.193], [1.553, 2.69, -2.193], [-3.106, 5.38, -0.294], [-1.553, 2.69, -0.294], [0.0, 5.38, -0.294], [0.0, 0.0, -0.294], [1.553, 2.69, -0.294], [1.553, 0.897, 0.294], [-3.106, 3.586, 0.294], [-1.553, 6.276, 0.294], [3.106, 3.586, 0.294], [0.0, 3.586, 0.294], [1.553, 0.897, 2.193], [-3.106, 3.586, 2.193], [-1.553, 6.276, 2.193], [3.106, 3.586, 2.193], [0.0, 3.586, 2.193], [-3.106, 5.38, 2.781], [-1.553, 2.69, 2.781], [0.0, 5.38, 2.781], [0.0, 0.0, 2.781], [1.553, 2.69, 2.781], [-3.106, 5.378, 4.674], [-1.551, 2.69, 4.675], [0.004, 5.378, 4.671], [-0.0, 0.001, 4.675], [1.555, 2.692, 4.67], [1.553, 0.902, 5.275], [-3.105, 3.584, 5.282], [-1.549, 6.273, 5.272], [3.105, 3.587, 5.284], [0.004, 3.587, 5.278], [-1.545, 6.265, 7.157], [1.551, 0.91, 7.162], [0.007, 3.586, 7.17], [-3.101, 3.578, 7.176], [3.101, 3.592, 7.178], [-3.114, 5.383, 7.759], [-1.55, 8.059, 7.758], [0.002, 5.374, 7.795], [-1.538, 2.697, 7.789], [1.553, 2.695, 7.81], [-3.113, 5.391, 9.637], [4.648, 2.674, 9.631], [0.009, 5.315, 9.708], [1.523, 2.732, 9.735], [-1.507, 2.734, 9.706], [-4.653, 4.471, 10.32], [-1.605, 4.526, 10.324], [0.006, 1.742, 10.322], [3.104, 1.789, 10.316], [1.612, 4.534, 10.324], [-4.866, 6.2, 12.048], [-1.442, 6.376, 12.035], [-3.215, 3.588, 12.103], [3.234, 3.6, 12.044], [4.685, 2.596, 13.386], [-3.121, 5.437, 13.12], [-1.576, 2.644, 13.133], [1.618, 2.634, 13.083], [-0.016, 5.314, 13.153], [-1.586, 4.434, 14.268], [1.472, 4.386, 14.382], [0.121, 1.75, 14.417], [-3.126, 7.056, 14.493], [3.087, 3.578, 15.563], [-3.066, 3.532, 15.598], [-4.666, 6.241, 15.674], [-0.116, 3.552, 15.626], [-1.593, 6.148, 15.698], [-1.572, 8.089, 16.838], [-3.263, 5.29, 16.848], [0.076, 5.361, 16.882], [-1.636, 2.529, 16.961], [-1.545, 4.41, 18.03], [-3.046, 7.068, 18.157], [1.47, 4.414, 18.1], [-4.783, 4.361, 18.115], [0.017, 1.672, 18.147], [-0.066, 3.446, 19.298], [2.942, 3.597, 19.254], [-4.522, 6.097, 19.348], [-1.583, 6.075, 19.49]]}}], "notes_on_the_results": {"notes": ["the search could add or remove atoms at the chemical potentials given, as if from a reservoir, and the interface energy includes what that gained; had the two crystals been their only source, with pure elements left over, the same cells would give 1.49 J/m², or less if those elements reacted in turn"]}, "run_times": ["structure search with the learned potential PET-MAD, 5 runs (124 to 226 atoms): 685 to 1,255 s each on 16 vCPUs (AMD EPYC).", "r²SCAN relaxation in our DFT code (136 atoms): 185 s on 16 vCPUs (Intel Xeon).", "r²SCAN single point in our DFT code (136 atoms): 374 s on 16 vCPUs (Intel Xeon)."]}